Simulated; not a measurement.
{"formula": "Zr10RhSnSb4", "space_group": "I422", "property": "plasma frequency and Fermi velocity", "method": {"name": "r²SCAN", "program": "The DFT code and BoltzTraP2 26.3.1", "known_error": "In our tests on 28 metals, its plasma frequencies missed the measured ones by 13% in the median and were mostly too high, most of all in the magnets Fe and FeSn, at 1.7 and 2.6 times the measured."}, "notes": ["BoltzTraP2 interpolated the bands from 430 irreducible k-points. The sums over the Fermi surface are at 300 K, without spin–orbit coupling. The plasma frequency is Drude's, unscreened. All electrons are taken to have one mean free path λ, which isn't calculated. Correlations that make electrons heavier are left out."], "values": {"plasma_frequency_eV": 2.18, "rms_fermi_velocity_1e5_m_per_s": 2.36, "resistivity_times_mean_free_path_1e-16_ohm_m2": 26.8, "lowest_plasma_frequency_eV": 1.58, "highest_plasma_frequency_eV": 3.05, "resistivity_times_mean_free_path_along_best_axis_1e-16_ohm_m2": 15.0, "resistivity_times_mean_free_path_along_worst_axis_1e-16_ohm_m2": 44.4}, "structure": {"cell": {"a": 11.17, "c": 5.588}, "sites": [["Zr", "4c", 0, 0.5, 0], ["Zr", "16k", 0.0772, 0.2167, 0.2441], ["Rh", "2a", 0, 0, 0], ["Sn", "2b", 0, 0, 0.5], ["Sb", "8j", 0.163, 0.663, 0.25]], "relaxed_in": "r²SCAN", "starting_structure": "a calculated one, made by putting other elements into a structure from the Materials Project or the Crystallography Open Database and relaxing it with the learned potential PET-OMat"}, "ground_state": {"method": "r²SCAN", "program": "dft", "energy_above_hull_meV_per_atom": 24, "magnetic_order": "none"}, "notes_on_the_results": {"notes": ["The plasma frequency is 1.58 eV in the ab plane and 3.05 along c, with a root mean square of 2.18. On their own k-mesh, these sums have 0.71 states per eV and atom at the Fermi level.", "The resistivity times λ is 44.4 × 10⁻¹⁶ Ω m² in the ab plane and 15.0 along c, with a harmonic mean of 26.8."]}, "run_times": {"this_property": ["r²SCAN single point with band energies, 7 runs (16 atoms, 160 k-points): from 12 s (bands at 42 k-points) to 88 s (bands at 320 k-points) on 16 vCPUs (AMD EPYC), summing to 6.4 min.", "BoltzTraP2, band interpolation and Boltzmann transport, 4 runs (16 atoms, 10 bands): from 3 s (42 irreducible k-points) to 4 s (430 irreducible k-points) on 4 vCPUs (Intel Xeon), summing to 13 s.", "Together these used 1.7 vCPU-hours."]}}